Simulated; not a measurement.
{"formula": "Pb3V2O8", "space_group": "P2_1/c", "property": "elastic stiffness", "method": {"name": "r²SCAN, from the stresses under strains of about 1% with the atoms relaxed, at 0 K", "program": "dft", "known_error": "In our tests of r²SCAN on semiconductors and insulators without moments, the bulk modulus was typically 6% from the measured one (167 crystals), and the shear modulus 4%, mostly too high (57)."}, "notes": ["The constants are the independent ones, in Voigt's notation, with x along a and y in the plane of a and b.", "The first three moduli are a polycrystal's, as Hill's means of Reuss's and Voigt's bounds, and they give the sound speeds and the Debye temperature. The hydrostatic bulk modulus is a single crystal's, in the limit of zero pressure. The minimum conductivity is Cahill's estimate of what vibrations alone would carry in the same solid fully disordered, at high temperature, and isn't the crystal's.", "An elastically stable crystal can still have unstable vibrations.", "The values leave out spin–orbit coupling.", "The remaining notes are on the crystal's structure and ground state.", "In our tests on thirteen oxides of pentavalent V, the gap in r²SCAN was from 13% narrower than the measured one to 30% wider, and more often wider.", "With spin–orbit coupling a gap in r²SCAN is usually too narrow, so it needn't be nearer the real one than the gap without."], "values": {"bulk_modulus_GPa": 49.3, "shear_modulus_GPa": 23.0, "young_modulus_GPa": 59.6, "poisson_ratio": 0.3, "elastically_stable": true, "elastic_constants_GPa": {"C11": 118, "C12": 39.8, "C13": 24.6, "C22": 53.0, "C23": 34.7, "C33": 94.9, "C44": 27.4, "C55": 18.1, "C66": 24.7, "C15": 9.3, "C25": -2.4, "C35": -3.4, "C46": -1.9}, "density_g_per_cm3": 7.01, "hydrostatic_bulk_modulus_GPa": 47.0, "bulk_modulus_bounds_GPa": [47.0, 51.6], "shear_modulus_bounds_GPa": [20.8, 25.2], "universal_anisotropy_index": 1.2, "bulk_over_shear_modulus": 2.15, "young_moduli_along_x_y_z_GPa": [81.2, 30.9, 72.0], "linear_compressibilities_along_x_y_z_per_TPa": [2.74, 13.7, 4.87], "longitudinal_sound_speed_km_per_s": 3.38, "transverse_sound_speed_km_per_s": 1.81, "mean_sound_speed_km_per_s": 2.02, "debye_temperature_K": 241, "minimum_lattice_thermal_conductivity_W_per_m_K": 0.63}, "structure": {"cell": {"a": 7.459, "b": 6.332, "c": 9.411, "beta": 114.83}, "sites": [["Pb", "2a", 0, 0, 0], ["Pb", "4e", 0.3849, 0.0989, 0.7889], ["V", "4e", 0.2038, 0.5195, 0.9027], ["O", "4e", 0.036, 0.044, 0.7245], ["O", "4e", 0.2464, 0.1993, 0.524], ["O", "4e", 0.2772, 0.7381, 0.0176], ["O", "4e", 0.3309, 0.0259, 0.2878]], "relaxed_in": "r²SCAN", "starting_structure": "a calculated one from the Materials Project"}, "ground_state": {"method": "r²SCAN", "program": "dft", "energy_above_hull_meV_per_atom": 0, "magnetic_order": "none"}, "run_times": {"this_property": ["r²SCAN relaxation in a fixed cell for the elastic constants, 3 runs (26 atoms, 48 k-points): from 18 s (5 steps) to 42 s (6 steps) on 16 vCPUs, summing to 81 s.", "r²SCAN relaxation in a fixed cell for the elastic constants, 4 runs (26 atoms, 48 k-points): from 4 s (5 steps) to 4 s (6 steps) on one H100 GPU, summing to 15 s.", "r²SCAN relaxation in a fixed cell for the elastic constants, 2 runs (26 atoms, 48 k-points, 6 steps): 2.0 to 2.3 min each on 4 vCPUs (Intel Xeon 6975P-C).", "Together these used 39 vCPU-minutes and 15 s of an H100."]}}